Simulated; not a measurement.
{"formula": "Ta2Nb3Mo2", "space_group": "R-3m", "property": "phonon-limited electrical resistivity", "method": {"name": "Harmonic phonons and their coupling to the electrons by linear response in PBEsol, with spin–orbit coupling, and then the Boltzmann equation, whose result our own script scales to the converged plasma energy", "program": "dft", "known_error": "In our tests on 16 heavy metals it gave 0.6 to 1.3 times the measured resistivities, and typically 0.85 times."}, "notes": ["Ta and Nb are ordered here on sites with like surroundings, over which a real sample may mix them at random. The resistivity is the ordered model's. Scattering by disorder is left out, and can far outweigh the phonons', so the disordered alloy's may be many times higher.", "The mesh of phonons stands for a supercell 15 Å wide. The electrons' smearing of 0.4 eV, with which the phonons were calculated, can hide a weak charge-density wave. For the sums over the Fermi surface, the phonons and their coupling were interpolated onto a much denser mesh.", "The resistivity that is given without an axis is the inverse of the conductivity's mean over directions, the mean free path is a mean too, and the plasma energy a root mean square.", "The wire is a square one along the best of three directions at right angles, whose walls scatter every electron diffusely. Wires in other directions may differ: in our two tests on cubic metals, they gave up to 7% more in NiAl, and about twice as much in ReO₃.", "In our tests on 19 superconductors, which were without spin–orbit coupling, λ in PBEsol missed the value inferred from experiment by a factor of 1.4 on average.", "It's in PBEsol since we don't run r²SCAN's linear response with spin–orbit coupling."], "caution": "Some of these results are doubtful; see the notes after them.", "structure": {"cell": {"a": 4.61, "c": 19.657}, "sites": [["Ta", "6c", 0, 0, 0.4247], ["Nb", "3a", 0, 0, 0], ["Nb", "6c", 0, 0, 0.147], ["Mo", "6c", 0, 0, 0.2854]], "relaxed_in": "r²SCAN", "starting_structure": "a calculated one from the Alexandria database"}, "values": {"resistivity_300K_microohm_cm": 15, "resistivity_by_axis_300K_microohm_cm": {"a": 15, "c": 17}, "resistivity_rise_300K_percent_per_K": 0.37, "resistivity_77K_microohm_cm": 2.2, "resistivity_of_8nm_wire_along_best_of_three_axes_300K_microohm_cm": 23, "current_weighted_mean_free_path_300K_nm": 5.3, "drude_lifetime_300K_fs": 7.8, "electronic_thermal_conductivity_by_wiedemann_franz_300K_W_per_m_K": 48, "plasma_energy_eV": 6.4, "plasma_energy_by_axis_eV": {"a": 6.5, "c": 6.1}, "root_mean_square_fermi_speed_1e6_m_per_s": 0.51, "states_of_both_spins_at_fermi_level_per_eV_per_atom": 1.0, "electron_phonon_coupling_lambda": 0.59, "transport_electron_phonon_coupling": 0.55, "phonon_energy_below_which_half_of_the_transport_coupling_lies_meV": 20, "phonon_energy_below_which_half_of_the_resistivity_at_77K_lies_meV": 17}, "ground_state": {"method": "r²SCAN", "program": "dft", "energy_above_hull_meV_per_atom": 11, "magnetic_order": "none"}, "notes_on_the_results": {"notes": ["The values aren't for the structure given, but for the one to which it relaxes again in PBEsol without spin–orbit coupling, where its volume is 2.3% smaller.", "The density of states is averaged over much less than 0.1 eV, and a mean over that range differs from it.", "In μΩ cm, the resistivity is 1207 times the transport coupling, λ_tr, over the square of the plasma energy in eV, times 0.95 for how fully 300 K excites the phonons, and times 0.99 for the rest: the current favours the states that scatter least, and the bands change within kT of the Fermi level. The rise with temperature and the value at 77 K are by Ziman's formula, which at 77 K lay 10 to 80% above the full Boltzmann equation in our tests.", "The mean free path isn't scaled to the converged plasma energy, and its convergence with the mesh for the Fermi surface wasn't checked. With an eighth of the points on the mesh for the Fermi surface, the resistivity comes out within 1%, and the wire's differs by under 1%. The full mesh's density of states is within 3% of the converged one. There were 2 runs, in which the phonons' mesh, the k-points and the Fermi surface's mesh stood for supercells of the following widths. At 12, 37 and 99 Å, the softest phonons depended much on their interpolation, and λ was 0.59. The run at 15, 29 and 118 Å gave this result. At q = (0, 0, 1.5) and q = (0.5, 0, 0.5) in the reciprocal axes of the cell that is given, where a distortion would double the primitive cell, the phonons are merely interpolated, so an instability there could be missed."]}, "run_times": {"this_property": ["PBEsol single point, 2 runs (7 atoms): 3 s (108 k-points) and 14 s (864 k-points) on 4 vCPUs (Intel Xeon).", "PBEsol relaxation (7 atoms, 320 k-points, 6 steps): 9 s on 4 vCPUs (Intel Xeon).", "PBEsol+SOC DFPT electron–phonon coupling with its ground state, Boltzmann resistivity and Eliashberg equations, 2 runs (7 atoms): 50 min (432 k-points, 16-point q-mesh, 8,192-point fine k- and q-mesh) and 7.8 h (200 k-points, 25-point q-mesh, 12,800-point fine k- and q-mesh) on 60 vCPUs (Intel Xeon).", "Together these used 518 vCPU-hours."]}}